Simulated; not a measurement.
{"formula": "Cu2PSe4", "space_group": "I-42m", "property": "surface energy and work function", "of": {"face": "(1 0 0)", "termination": "2 Se, with Cu2P at 1.35 Å beneath it as cut"}, "method": {"name": "r²SCAN on a slab", "program": "dft", "known_error": "In our r²SCAN tests, work functions were 0.2 eV too low on average and up to 0.7 (37 faces of 16 crystals), and five elements' mean surface energies within 21% of measurement; compounds' are untested."}, "notes": ["The surface stress is rough: in our test on one face of a metal, it went from 0.8 to 1.9 N/m with the mesh and the thickness.", "The cut parts a slightly buckled plane of atoms, and a face that ends in the whole plane can have very different values.", "The cut breaks 7.2 Cu–Se (2.38 Å) bonds per nm², for the two new faces together.", "The slab is bare and stoichiometric. A learned potential (PET-OMat) chose its cut and starting positions, from which r²SCAN relaxed it. A reconstruction may have been missed, and no other thickness was tried."], "caution": "Some of these results are doubtful; see the notes after them.", "values": {"surface_energy_J_per_m2": 0.31, "work_function_eV": 5.59, "tensile_surface_stress_averaged_over_directions_N_per_m": 0.0, "outer_atoms_move_out_from_slab_middle_A": {"Se": 0.07}}, "structure": {"cell": {"a": 5.674, "c": 9.788}, "sites": [["Cu", "4d", 0, 0.5, 0.25], ["P", "2a", 0, 0, 0], ["Se", "8i", 0.2382, 0.2382, 0.1196]], "relaxed_in": "r²SCAN", "starting_structure": "a calculated one from the Open Quantum Materials Database", "slab": {"atoms": 28, "thickness_A": 11.3, "surface_cell": {"a": 5.67, "b": 9.79, "gamma": 90.0}}}, "ground_state": {"method": "r²SCAN", "program": "dft", "energy_above_hull_meV_per_atom": 0, "magnetic_order": "none"}, "notes_on_the_results": {"notes": ["The atoms of so soft a crystal can stay where the learned potential left them, with forces under the limit, so the outer atoms' moves are unsure."]}, "run_times": {"this_property": ["The learned potential PET-OMat, first guess at the structure, which DFT may not use (7 atoms): 9 s on 4 vCPUs (AMD EPYC).", "The learned potential PET-OMat, screening and relaxations of candidate slabs, 3 runs (at most 112 atoms): from 33 s (1 face) to 3.4 min (12 faces) on 16 vCPUs (AMD EPYC), summing to 4.7 min.", "r²SCAN relaxation in a fixed cell, 3 runs (cell with vacuum): from 4.4 min (28 atoms, 28 k-points, 5 steps) to 19 min (42 atoms, 28 k-points, 6 steps) on 16 vCPUs, summing to 30 min.", "r²SCAN single point, 5 runs: from 35 s (7 atoms, 1,380 k-points) to 3.0 min (42 atoms, 50 k-points, cell with vacuum) on 16 vCPUs, summing to 8.2 min.", "r²SCAN single point (7 atoms, 1,400 k-points): 70 s on 4 vCPUs (AMD EPYC).", "Together these used 11 vCPU-hours.", "These runs were for 3 cuts of its faces together."]}}